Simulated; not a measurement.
{"formula": "AgZn3GaS5", "space_group": "P1", "property": "Seebeck coefficient against doping and temperature", "of": {"carriers": "electrons"}, "method": {"name": "Boltzmann equation at a constant relaxation time, on HSE06's bands with spin–orbit coupling, as our own script fitted them to its levels and r²SCAN's", "program": "The DFT code and BoltzTraP2 26.3.1", "known_error": "In our only tests with gaps over 1 eV in r²SCAN, on three oxides and TiCoSb, whose gaps reach 2.2 eV, it fell short of all 14 measured coefficients, typically by a third. Our checks add no k-points between the lines that a note describes, so a value can occasionally be off by several times what they show, above all where many bands cross near an edge, as in a supercell."}, "notes": ["Each mass is that of one parabolic band with as many electrons and the same conductivity or Seebeck coefficient.", "The values without an axis are for grains of all orientations side by side. In so low a symmetry the axes are the conductivity's principal ones, which are found anew at each doping and temperature.", "While one sign of carrier conducts, the coefficient depends on how the relaxation time changes with energy, and not on its length. The second set of values has scattering in proportion to the density of states, which in doped crystals missed measurements by more, nearly always falling short, and sometimes had the wrong sign.", "The highest power factor is sought among the dopings of 10¹⁷ to 10²¹ per cm³ that give the coefficient the carriers' own sign, and leave the Fermi level within 0.5 eV of the gap.", "Doping only moves the Fermi level in the static crystal's bands, which is crude at 10²¹ per cm³. Phonon drag and polarons are left out, and whether the crystal can be so doped or so heated isn't calculated.", "The remaining notes are on the crystal's structure and ground state.", "r²SCAN puts Cu's and Ag's filled d levels too high, so such a compound's gap is typically 0.6 to 1.1 eV too narrow, and can close."], "caution": "Some of these results are doubtful; see the notes after them.", "structure": {"cell": {"a": 6.339, "b": 6.667, "c": 10.193, "alpha": 70.97, "beta": 90, "gamma": 89.96}, "sites": [["Ag", "1a", 0, 0, 0], ["Ag", "1a", 0.4981, 0.1329, 0.4015], ["Zn", "1a", 0.0056, 0.7866, 0.407], ["Zn", "1a", 0.0064, 0.4077, 0.1982], ["Zn", "1a", 0.497, 0.3434, 0.9973], ["Zn", "1a", 0.5087, 0.9243, 0.8072], ["Zn", "1a", 0.512, 0.5241, 0.6027], ["Zn", "1a", 1.0029, 0.596, 0.8029], ["Ga", "1a", 0.0052, 0.1915, 0.6002], ["Ga", "1a", 0.5057, 0.7268, 0.2027], ["S", "1a", 0.1007, 0.1283, 0.4016], ["S", "1a", 0.1356, 0.5154, 0.6051], ["S", "1a", 0.1349, 0.3567, 1.0011], ["S", "1a", 0.1393, 0.9303, 0.784], ["S", "1a", 0.1457, 0.7206, 0.2161], ["S", "1a", 0.6025, 0.9985, 0.0085], ["S", "1a", 0.6338, 0.6, 0.7976], ["S", "1a", 0.6369, 0.7737, 0.4], ["S", "1a", 0.6377, 0.4181, 0.1877], ["S", "1a", 0.6456, 0.1926, 0.6179]], "relaxed_in": "r²SCAN", "starting_structure": "a calculated one from the Materials Project"}, "values": {"net_doping_per_cm3": [1e+18, 1e+19, 1e+20, 1e+21], "seebeck_coefficient_microvolt_per_K": {"300 K": [-290, -119, -31, null], "600 K": [-381, -193, -61, null], "900 K": [-436, -243, -89, null]}, "seebeck_coefficient_with_scattering_by_density_of_states_microvolt_per_K": {"300 K": [-244, -83, -12, null], "600 K": [-330, -146, -27, null], "900 K": [-380, -190, -44, null]}, "seebeck_coefficient_by_axis_microvolt_per_K": {"best conducting": {"300 K": [-291, -119, -31, null], "600 K": [-381, -194, -61, null], "900 K": [-436, -244, -90, null]}, "second": {"300 K": [-290, -119, -31, null], "600 K": [-381, -193, -61, null], "900 K": [-435, -243, -89, null]}, "third": {"300 K": [-290, -119, -30, null], "600 K": [-381, -193, -60, null], "900 K": [-435, -242, -88, null]}}, "conductivity_over_relaxation_time_1e18_per_ohm_m_s": {"300 K": [0.13, 1.3, 11, null], "600 K": [0.13, 1.2, 10, null], "900 K": [0.12, 1.2, 10, null]}, "conductivity_over_relaxation_time_by_axis_1e18_per_ohm_m_s": {"best conducting": {"300 K": [0.15, 1.4, 12, null], "600 K": [0.14, 1.4, 12, null], "900 K": [0.13, 1.3, 11, null]}, "second": {"300 K": [0.13, 1.2, 10, null], "600 K": [0.12, 1.2, 9.9, null], "900 K": [0.11, 1.1, 9.6, null]}, "third": {"300 K": [0.13, 1.2, 9.9, null], "600 K": [0.12, 1.2, 9.7, null], "900 K": [0.11, 1.1, 9.4, null]}}, "fermi_level_above_the_conduction_band_bottom_eV": {"300 K": [-0.02, 0.07, 0.34, null], "600 K": [-0.1, 0.04, 0.33, null], "900 K": [-0.2, 0.0, 0.31, null]}, "conductivity_mass_in_electron_masses": {"300 K": [0.21, 0.22, 0.27, null], "600 K": [0.22, 0.23, 0.27, null], "900 K": [0.24, 0.24, 0.28, null]}, "seebeck_mass_in_electron_masses": {"300 K": [0.2, 0.21, 0.22, null], "600 K": [0.21, 0.21, 0.22, null], "900 K": [0.21, 0.21, 0.23, null]}, "highest_power_factor_over_relaxation_time_1e10_W_per_m_K2_s": {"300 K": 1.8, "600 K": 5.0, "900 K": 8.8}, "doping_at_that_power_factor_per_cm3": {"300 K": 8e+18, "600 K": 2e+19, "900 K": 4e+19}, "seebeck_coefficient_at_that_power_factor_microvolt_per_K": {"300 K": -131, "600 K": -137, "900 K": -139}, "gap_of_these_bands_eV": 2.85}, "ground_state": {"method": "r²SCAN", "program": "dft", "energy_above_hull_meV_per_atom": 13, "magnetic_order": "none"}, "notes_on_the_results": {"notes": ["The bands are r²SCAN's, corrected by a fit to HSE06's own levels at 37 k-points. Near the edges the fit misses a point that is left out of it by about 1 meV, on average.", "The bands have a gap of 2.85 eV, against a gap of 2.17 eV in r²SCAN with spin–orbit coupling.", "Within 0.3 eV of their bottom, the conduction bands have minima at Γ (one valley).", "The sums count the calculated bands' states within 1.2 eV of the band edges, with BoltzTraP2's limit on the Fermi function's argument (fd._FD_XMAX) set to 60. For the second set, our script finds the mean squared velocity at each energy in bins of 0.005 meV, on up to eight randomly shifted k-meshes.", "BoltzTraP2 interpolated the bands from 590 k-points that symmetry leaves distinct, and misses further points near the edges by about 1 meV. The crystal's lattice planes lie up to 9.6 Å apart, so each k-point near a band edge was put on a line of 12 across the zone, at right angles to those planes. As a check, the sums were repeated with lines of half as many, and with a Fourier series that is smoother from one line to the next, each time with other random shifts. That changes the given tables of Seebeck coefficients and conductivities by 2% or less, with a coefficient's size taken as at least 86 μV/K and at most 500.", "A null Seebeck coefficient at one doping is where the Fermi level would lie over 0.5 eV beyond the gap, which wasn't calculated."]}, "run_times": {"this_property": ["r²SCAN+SOC single point with band energies, 7 runs (20 atoms, 24 k-points): from 24 s (bands at 7 k-points) to 1.7 min (bands at 56 k-points) on 16 vCPUs (AMD EPYC), summing to 6.6 min.", "Gaussian-process model of a hybrid's correction to the bands, 3 runs: 2 s each on 4 vCPUs (Intel Xeon), summing to 6 s.", "HSE06+SOC single point with band energies, 4 runs (20 atoms, 12 k-points, light settings): from 99 s (bands at 6 k-points) to 2.7 min (bands at 9 k-points) on 32 vCPUs (AMD EPYC), summing to 8.4 min.", "r²SCAN+SOC single point with band energies, 5 runs (20 atoms, 24 k-points): from 87 s (bands at 74 k-points) to 3.3 min (bands at 75 k-points) on 16 vCPUs (Intel Xeon), summing to 11 min.", "BoltzTraP2, band interpolation and Boltzmann transport, 3 runs (20 atoms, 18 bands): from 21 s (407 irreducible k-points) to 24 s (590 irreducible k-points) on 4 vCPUs (AMD EPYC), summing to 66 s.", "BoltzTraP2, band interpolation and search for valleys (20 atoms, 18 bands, 224 irreducible k-points): 4 s on 4 vCPUs (AMD EPYC).", "Together these used 9.2 vCPU-hours."]}}